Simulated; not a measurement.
{"material": "amorphous Si₂N₂O", "defect": "C in place of N", "method": "These results are calculated by density functional theory, in the hybrid HSE06 unless a key names another functional. The film is modelled by 6 periodic cells, with no surface, which were chosen from 32 for a low energy, a wide gap and few dangling bonds. First the learned potential PET-MAD-S 1.6 quenched 1 from the melt at about 60 K/ps, with springs to keep hot anions from pairing; learned NEP potentials quenched 5 from the melt at about 4 K/ps and a chosen density, with springs against gas molecules, and the learned PET-MAD-S 1.6 annealed those. r²SCAN then aged each by keeping whichever of over 100 local disturbances lowered it, and r²SCAN+rVV10 relaxed it to zero stress. Plain r²SCAN then relaxed its atoms once more. Each site is a random N atom of a cell. The film only relaxes about the defect, and isn't melted or annealed with it, so an impurity that was there during growth may be bonded otherwise. Our plane-wave PAW DFT code relaxed each charge at fixed volume and spin, first in r²SCAN (500 eV) from distorted starts and from the neighbouring charges' structures, and then in HSE06 (450 eV) from the best of those, and at some sites also from the bond that two holes make in the cell with nothing added, at the k-point (¼, ¼, ¼), with Γ too for the band edges. Spin–orbit coupling and zero-point motion are left out. Charged cells have Kumagai and Oba's correction, and vertical levels that of Gake et al., both in our own code, with the film's dielectric constants from perturbation theory in r²SCAN, at Γ in one to three of its cells. A carrier that is trapped away from the defect gets a point charge of its own, even in a neutral cell. Where such a neutral has one pair and no spin, the defect's point charge is shifted by the dipole of the ions' moves. With a distant carrier the correction is rough, and can be off by more than the error stated below.", "known_error": "In our tests, mostly on vacancies, H and main-group guests in oxides and nitrides, a site's thermodynamic level in HSE06 moved by 0.05 eV in VASP at the same structures (root mean square), by 0.2 in a cell four times as large, and by 0.2 with 60% more starts, which moved a mean of six sites by 0.1. Most hardly moved, and a few by 1 eV or more. Those starts moved HSE06's vertical levels by 0.4 eV, and formation energies in both HSE06 and r²SCAN by 0.2, apart from two sites in Si₃N₄. Where we compared them, HSE06's gaps of such cells lay from about 1.5 eV under measured ones (SiO₂ and AlN) to about 1 over (Nb₂O₅), so whether a level near an edge is in a real film's gap isn't settled.", "check_against_measurements": "We found no measured level of an identified defect in an amorphous nitride. In HSE06, eleven vertical levels in amorphous oxides were 0.9 eV from measured absorption, photoemission and detrapping energies (root mean square), which misses our bar of 0.6, though an absorption also has the attraction that these leave out. The error in a change was 1.2 eV, against 2.1 for predicting none. HSE06's thermodynamic levels in two silicate glasses failed against redox potentials in melts: under 80% of pairs were in order, and changes were worse than predicting none. A melt compensates each charge and these cells don't, and the errors follow the defect's charge, by about 1 eV for each unit.", "warnings": ["Some of these results are doubtful; see the notes after them."], "definitions": "A level is the Fermi level at which two relaxed charges are equal in energy, whatever barrier lies between them. A vertical level keeps the atoms of its first charge, and has no attraction between electron and hole. Each method's edges are its own highest filled and lowest empty levels of the same cell with nothing added. They can be tail states, and they and the film's own traps can lie on the miscoordinated atoms that a fast quench leaves. U is the level at which a charge gains an electron less that at which it loses one. It is given only at sites where every carrier is on or beside the defect, so its mean needn't be the difference of the mean levels. A carrier counts as spread if under about half of it lies in a sphere of 15 atoms' volume. So small a cell can't hold a shallow, hydrogen-like state. A state with no unpaired electron is spin-restricted. Some vertical levels' final states were also tried with two unpaired electrons, of parallel or opposed spins, and the lowest that is on or beside the defect counts. Each method has its own state of each charge, which is the lowest that it found before any correction, except that one with a spread carrier has to be 0.7 eV lower to count, and one with a carrier trapped elsewhere 0.5 eV. Charges that weren't tried can be lower, as the film itself can trap further carriers. A bond is any contact within 0.45 Å of the covalent radii's sum that no third atom bridges at over 80°. But two cations, or two anions, that have two N or O neighbours in common count as bonded only if they share a filled orbital near the gap. Formation energies have the Fermi level at the method's own valence edge, and exchange atoms with graphite and N₂ molecules. They leave out what the glass itself gained, where undoing the defect shows a gain.", "charges_tried": ["+2", "+1", "0", "−1"], "sites": 6, "levels": [{"charges": "+2/+1", "above_valence_edge_in_hse06_ev": {"mean": -0.25, "standard_deviation": 0.53, "sites": 6}, "below_conduction_edge_in_hse06_ev": {"mean": 4.93, "standard_deviation": 0.41, "sites": 6}, "above_valence_edge_by_site_in_hse06_ev": [0.03, -0.05, -1.17, -0.17, -0.48, 0.35], "above_valence_edge_where_all_carriers_are_on_or_beside_the_defect_in_hse06_ev": {"mean": -0.45, "standard_deviation": 0.52, "sites": 4}, "above_valence_edge_in_r2scan_ev": {"mean": -0.8, "standard_deviation": 0.6, "sites": 6}, "notes_on_hse06": ["At 4 of the 6 sites it lies below the valence edge, so charge +2 is at best metastable.", "At 1 of the 6 sites a carrier lies mainly on the film's atoms beyond the defect's first neighbours at charge +2, in a trap that the film has anyway or that the defect made.", "At 1 of the 6 sites a carrier lies mainly on the film's atoms beyond the defect's first neighbours at charge +2 and +1, in a trap that the film has anyway or that the defect made."]}, {"charges": "+1/0", "above_valence_edge_in_hse06_ev": {"mean": 0.77, "standard_deviation": 0.54, "sites": 6}, "below_conduction_edge_in_hse06_ev": {"mean": 3.91, "standard_deviation": 0.61, "sites": 6}, "above_valence_edge_by_site_in_hse06_ev": [0.59, 0.12, 0.65, 0.6, 1.73, 0.96], "above_valence_edge_where_all_carriers_are_on_or_beside_the_defect_in_hse06_ev": {"mean": 0.74, "standard_deviation": 0.59, "sites": 5}, "above_valence_edge_in_r2scan_ev": {"mean": -0.02, "standard_deviation": 0.58, "sites": 6}, "notes_on_hse06": ["At 1 of the 6 sites a carrier lies mainly on the film's atoms beyond the defect's first neighbours at charge +1, in a trap that the film has anyway or that the defect made."]}, {"charges": "0/−1", "above_valence_edge_in_hse06_ev": {"mean": 2.15, "standard_deviation": 0.66, "sites": 6}, "below_conduction_edge_in_hse06_ev": {"mean": 2.53, "standard_deviation": 0.58, "sites": 6}, "above_valence_edge_by_site_in_hse06_ev": [2.35, 2.04, 1.23, 1.69, 3.12, 2.51], "above_valence_edge_in_r2scan_ev": {"mean": 1.55, "standard_deviation": 0.65, "sites": 6}}], "vertical_levels": [{"from_charge": "+2", "to_charge": "+1", "above_valence_edge_in_hse06_ev": {"mean": 1.74, "standard_deviation": 1.55, "sites": 4}, "below_conduction_edge_in_hse06_ev": {"mean": 2.98, "standard_deviation": 1.3, "sites": 4}, "above_valence_edge_by_site_in_hse06_ev": [2.83, null, -0.09, 1.0, 3.21, null], "notes_on_hse06": ["At 2 of the 6 sites there is no value, as a carrier lay away from the defect, the orbital nearest the gap wasn't the defect's, the changed state wasn't found on it, or a calculation failed. Any mean leaves such sites out.", "At 1 of the 6 sites it lies within the valence band."]}, {"from_charge": "+1", "to_charge": "0", "above_valence_edge_in_hse06_ev": {"mean": 3.58, "standard_deviation": 1.19, "sites": 2}, "below_conduction_edge_in_hse06_ev": {"mean": 1.34, "standard_deviation": 0.89, "sites": 2}, "above_valence_edge_by_site_in_hse06_ev": [4.42, null, null, null, 2.74, null], "notes_on_hse06": ["At 4 of the 6 sites there is no value, as a carrier lay away from the defect, the orbital nearest the gap wasn't the defect's, the changed state wasn't found on it, or a calculation failed. Any mean leaves such sites out."]}, {"from_charge": "0", "to_charge": "+1", "above_valence_edge_in_hse06_ev": {"mean": 0.2, "standard_deviation": 0.7, "sites": 2}, "below_conduction_edge_in_hse06_ev": {"mean": 4.46, "standard_deviation": 0.64, "sites": 2}, "above_valence_edge_by_site_in_hse06_ev": [null, null, null, null, 0.7, -0.3], "notes_on_hse06": ["At 4 of the 6 sites there is no value, as a carrier lay away from the defect, the orbital nearest the gap wasn't the defect's, the changed state wasn't found on it, or a calculation failed. Any mean leaves such sites out.", "At 1 of the 6 sites it lies within the valence band."]}, {"from_charge": "0", "to_charge": "−1", "above_valence_edge_in_hse06_ev": {"mean": 3.07, "standard_deviation": 0.66, "sites": 6}, "below_conduction_edge_in_hse06_ev": {"mean": 1.61, "standard_deviation": 0.56, "sites": 6}, "above_valence_edge_by_site_in_hse06_ev": [3.38, 2.91, 2.15, 2.58, 3.98, 3.43]}, {"from_charge": "−1", "to_charge": "0", "above_valence_edge_in_hse06_ev": {"mean": 1.25, "standard_deviation": 0.65, "sites": 6}, "below_conduction_edge_in_hse06_ev": {"mean": 3.43, "standard_deviation": 0.58, "sites": 6}, "above_valence_edge_by_site_in_hse06_ev": [1.35, 1.18, 0.34, 0.81, 2.23, 1.6]}], "u_by_charge_in_hse06_ev": {"+1": {"mean": 1.34, "standard_deviation": 0.8, "sites": 4}, "0": {"mean": 1.35, "standard_deviation": 0.53, "sites": 5}}, "states_in_hse06": [{"charge": "+2", "sites_by_where_its_carriers_lie": {"on or beside the defect": 4, "some trapped elsewhere in the film": 2}, "sites_where_it_is_the_lowest_of_the_charges_tried_somewhere_in_the_gap": 2, "sites_by_unpaired_electrons": {"1": 6}, "sites_by_element_with_most_spin": {"C": 4, "N": 2}, "sites_with_a_new_bond_between_anions": {"C–N": 5, "N–N": 1}, "the_guests_spin_and_bonds_are_of": "the 4 of these sites with no carrier elsewhere", "spin_on_the_added_C_where_the_state_has_unpaired_electrons": {"mean": 0.5, "standard_deviation": 0.22, "sites": 4}, "bonds_of_the_added_C": {"Si": {"mean_number": 2.5, "mean_length_angstrom": 1.91}, "N": {"mean_number": 1.0, "mean_length_angstrom": 1.47}}, "formation_energy_in_r2scan_ev": {"mean": 4.22, "standard_deviation": 0.62, "sites": 6}}, {"charge": "+1", "sites_by_where_its_carriers_lie": {"on or beside the defect": 5, "some trapped elsewhere in the film": 1}, "sites_where_it_is_the_lowest_of_the_charges_tried_somewhere_in_the_gap": 6, "sites_by_unpaired_electrons": {"0": 4, "2": 2}, "sites_by_element_with_most_spin": {"C": 1, "N": 1}, "sites_with_a_new_bond_between_anions": {"C–N": 3, "C–O": 1}, "the_guests_spin_and_bonds_are_of": "the 5 of these sites with no carrier elsewhere", "spin_on_the_added_C_where_the_state_has_unpaired_electrons": {"mean": 1.67, "sites": 1}, "bonds_of_the_added_C": {"Si": {"mean_number": 2.8, "mean_length_angstrom": 1.88}, "N": {"mean_number": 0.6, "mean_length_angstrom": 1.68}, "O": {"mean_number": 0.2, "mean_length_angstrom": 1.61}}, "formation_energy_in_r2scan_ev": {"mean": 3.42, "standard_deviation": 0.47, "sites": 6}}, {"charge": "0", "sites_by_where_its_carriers_lie": {"on or beside the defect": 6}, "sites_where_it_is_the_lowest_of_the_charges_tried_somewhere_in_the_gap": 6, "sites_by_unpaired_electrons": {"1": 6}, "sites_by_element_with_most_spin": {"C": 6}, "spin_on_the_added_C_where_the_state_has_unpaired_electrons": {"mean": 0.78, "standard_deviation": 0.02, "sites": 6}, "bonds_of_the_added_C": {"Si": {"mean_number": 2.8, "mean_length_angstrom": 1.84}}, "formation_energy_in_r2scan_ev": {"mean": 3.4, "standard_deviation": 0.35, "sites": 6}}, {"charge": "−1", "sites_where_it_is_the_lowest_of_the_charges_tried_somewhere_in_the_gap": 6, "sites_by_unpaired_electrons": {"0": 6}, "bonds_of_the_added_C": {"Si": {"mean_number": 2.8, "mean_length_angstrom": 1.77}}, "formation_energy_in_r2scan_ev": {"mean": 4.95, "standard_deviation": 0.88, "sites": 6}}], "film": {"cells": 6, "atoms_in_a_cell": {"N": 44, "O": 22, "Si": 44}, "atoms_of_all_its_cells_by_number_of_bonds_in_r2scan": {"N": {"2": 3, "3": 257, "4": 4}, "O": {"2": 128, "3": 4}, "Si": {"4": 259, "5": 5}}, "density_in_r2scan_rvv10_g_per_cm3": 2.84, "static_dielectric_constant_in_r2scan": 6.31, "electronic_dielectric_constant_in_r2scan": 3.33, "gap_in_hse06_ev": 4.68, "gap_in_r2scan_ev": 3.73, "cells_found_to_trap_one_hole_stably_with_nothing_added_in_hse06": "6 of 6", "level_of_that_hole_above_valence_edge_in_hse06_ev": {"mean": 0.44, "standard_deviation": 0.3, "sites": 6}, "cells_found_to_trap_one_electron_stably_with_nothing_added_in_hse06": "6 of 6", "level_of_that_electron_above_valence_edge_in_hse06_ev": {"mean": 3.75, "standard_deviation": 0.5, "sites": 6}}, "notes_on_the_results": {"warnings": ["In Si₃N₄, in both HSE06 and r²SCAN, a longer search lowered a few sites of defects in place of N by 2 eV or more, as the network rebonded about them, so these formation energies are the least settled."]}, "run_times": ["a batch of r²SCAN relaxations in our DFT code, 86 runs (110 atoms): 11 to 794 s each on 16 vCPUs (AMD EPYC, Intel Xeon).", "a batch of r²SCAN single points in our DFT code, 6 runs (110 atoms): 8 to 13 s each on 16 vCPUs (AMD EPYC).", "a batch of HSE06 relaxations in our DFT code, 38 runs (2 to 110 atoms): 13 to 1,135 s each on 16 vCPUs (AMD EPYC).", "a batch of HSE06 single points in our DFT code, 12 runs (110 atoms): 23 to 663 s each on 16 vCPUs (AMD EPYC).", "a further HSE06 relaxation in our DFT code, 2 runs (110 atoms): 413 to 704 s each on 16 vCPUs (Intel Xeon).", "a further r²SCAN relaxation in our DFT code (110 atoms): 41 s on 16 vCPUs (Intel Xeon).", "a further r²SCAN relaxation in our DFT code, 2 runs (110 atoms): 47 to 84 s each on 8 vCPUs (Intel Xeon).", "a further HSE06 single point in our DFT code, with no result (110 atoms): 2 s on 8 vCPUs (Intel Xeon).", "a further HSE06 single point in our DFT code (110 atoms): 165 s on 16 vCPUs (Intel Xeon).", "a further HSE06 single point in our DFT code (110 atoms): 293 s on 8 vCPUs (Intel Xeon)."]}